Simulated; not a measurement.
{"formula": "Rb8Ni3O8", "space_group": "C2/m", "property": "effective masses", "method": {"name": "r²SCAN+U without spin–orbit coupling or phonons, as the bare bands' conductivity masses, averaged over each edge's carriers at 300 K", "program": "The DFT code and BoltzTraP2 26.3.1"}, "notes": ["A carrier's mass is the harmonic mean over directions.", "The distance to the next band is the least at one k-point, among the states within 0.1 eV of the edge.", "The masses are averaged over magnetic domains.", "The moments are held in their order, which a real crystal may have lost at 300 K. Another order, even of nearly the same energy, can halve or double a heavy mass.", "Values are capped at 50 mₑ. A heavier mass is only rough, and the interpolation's noise can make it far too light.", "These masses can depend strongly on the U, and with the same U two codes differed by a quarter in one of our tests. Real carriers in such a crystal may hop as small polarons, which are left out.", "The remaining notes are on the crystal's structure and ground state.", "In our tests on oxides, the gap in r²SCAN with a U missed measured ones by 0.5 eV on average, and was about as often too wide as too narrow.", "r²SCAN+U can choose the wrong magnetic order, or give one to a crystal that really has none."], "caution": "Some of these results are doubtful; see the notes after them.", "structure": {"cell": {"a": 19.955, "b": 5.694, "c": 8.078, "beta": 107.04}, "sites": [["Rb", "4i", 0.1058, 0, 0.4576], ["Rb", "4i", 0.1687, 0, 0.9644], ["Rb", "4i", 0.304, 0, 0.7011], ["Rb", "4i", 0.4751, 0, 0.2595], ["Ni", "2a", 0, 0, 0], ["Ni", "4i", 0.3114, 0, 0.2922], ["O", "4i", 0.0191, 0, 0.8099], ["O", "4i", 0.2299, 0, 0.334], ["O", "4i", 0.3245, 0, 0.0887], ["O", "4i", 0.3885, 0, 0.4794]], "relaxed_in": "r²SCAN+U (U = 2.4 eV on Ni)", "starting_structure": "a calculated one from the Alexandria database"}, "values": {"electron_mass_mₑ": "over 50", "electron_masses_by_direction_mₑ": {"along b": "over 50", "at 2° from c": "over 50", "at 2° from the normal to the bc plane": "over 50"}, "electron_density_of_states_mass_mₑ": 23, "effective_density_of_conduction_states_at_300_K_per_cm3": 2.9e+21, "distance_to_the_next_conduction_band_of_its_spin_eV": 0.01, "hole_mass_mₑ": 21, "hole_masses_by_direction_mₑ": {"along b": 7.1, "at 4° from c": "over 50", "at 4° from the normal to the bc plane": "over 50"}, "hole_density_of_states_mass_mₑ": 13, "effective_density_of_valence_states_at_300_K_per_cm3": 1.2e+21, "distance_to_the_next_valence_band_of_its_spin_eV": 0.02}, "ground_state": {"method": "r²SCAN+U", "program": "dft", "energy_above_hull_meV_per_atom": 25, "magnetic_order": "antiferromagnetic"}, "notes_on_the_results": {"notes": ["Electrons: 190 mₑ along b, 1600 at 2° from c and 18000 at 2° from the normal to the bc plane, with a harmonic mean of 510. Their density-of-states mass, with all bands and valleys, is 23.5 mₑ. At the edge's own wavevector, the next band of its spin lies 0.02 eV higher. Among the states within 0.1 eV of the edge, that vertical distance falls to about 0.01 eV.", "Holes: 7.13 mₑ along b, 530 at 4° from c and 2900 at 4° from the normal to the bc plane, with a harmonic mean of 21.1. Their density-of-states mass, with all bands and valleys, is 12.9 mₑ. At the edge's own wavevector, the next band of its spin lies 0.05 eV lower. Among the states within 0.1 eV of the edge, that vertical distance falls to about 0.02 eV.", "The gap of these bands, 1.52 eV, is well under HSE06's, 2.70, but HSE06 can overstate the gaps of such compounds, so either may be the nearer.", "The magnetic cell is twice as large as the crystal's primitive cell. That folds the bands, so the next band can be the same one, brought from another wavevector."], "on_the_method": {"known_error": "We have no test on magnets or on bands as narrow as its electrons' and holes', whose masses depend strongly on the functional and the U, and whose real carriers often hop as small polarons."}}, "run_times": {"this_property": ["r²SCAN+U single point with band energies, 4 runs (38 atoms, 60 k-points, spin-polarised): from 1.9 min (bands at 31 k-points) to 8.5 min (bands at 320 k-points) on 16 vCPUs (Intel Xeon), summing to 27 min.", "BoltzTraP2, band interpolation and Boltzmann transport (38 atoms, 24 bands, 216 irreducible k-points): 5 s on 4 vCPUs (AMD EPYC).", "Together these used 7.2 vCPU-hours."]}}